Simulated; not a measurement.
{"formula": "Zr5AuZn4", "space_group": "P4/mmm", "property": "Mössbauer parameters", "of": {"nucleus": "197Au"}, "method": {"name": "r²SCAN", "program": "dft", "known_error": "Those of linear gold(I) were 11 to 38% too small, and those of square-planar gold(III) up to 1.9 mm/s off, most of all where the measured one is near zero."}, "notes": ["Spin–orbit coupling is left out, which can move the gradients at and beside Au. In our tests it moved some heavy elements' by next to nothing, and Bi's in Bi₂Se₃ by over half.", "The line was fitted to shifts from −1.47 to +2.45 mm/s, so one outside that range may be further off."], "values": {"sites": {"Au": {"isomer_shift_mm_per_s": null, "quadrupole_splitting_mm_per_s": -1.82, "Vzz_1e21_V_per_m2": -17.2, "asymmetry": 0, "Vzz_axis": "along c"}}}, "structure": {"cell": {"a": 3.311, "c": 17.016}, "sites": [["Zr", "1a", 0, 0, 0], ["Zr", "2g", 0, 0, 0.196], ["Zr", "2g", 0, 0, 0.393], ["Au", "1d", 0.5, 0.5, 0.5], ["Zn", "2h", 0.5, 0.5, 0.0981], ["Zn", "2h", 0.5, 0.5, 0.2946]], "relaxed_in": "r²SCAN", "starting_structure": "a calculated one from the Alexandria database"}, "ground_state": {"method": "r²SCAN", "program": "dft", "energy_above_hull_meV_per_atom": 28, "magnetic_order": "none"}, "notes_on_the_results": {"notes": ["The parameters are for atoms at rest. Velocities are for the γ ray of 77.3 keV. The splitting has the sign of eQVzz, for the ground level's tabulated quadrupole moment Q of +547 mb (Stone, IAEA, INDC(NDS)-0833, 2021).", "At Au the isomer shift comes out as +5.26 mm/s.", "By Löwdin's projections in the DFT code, Au's d orbitals hold 9.57 electrons, and dxy + dx²−y² − (dxz + dyz)/2 − dz² is −0.02, with z along the axis of Vzz. These counts move charge from anions to cations, so they compare only between sites with like neighbours, and to about 0.03 electron. A positive imbalance makes Vzz more positive, but uneven p orbitals, which aren't counted, often outweigh it.", "The isomer shift is against a source in Pt, from the density at the nucleus by a straight line that is fitted to the measured shifts of 12 sites. It misses those by nearly a fifth of their range, so the shift isn't given as a value."]}, "run_times": {"this_property": ["r²SCAN single point with electric field gradients (10 atoms, 2,166 k-points): 2.1 min on 4 vCPUs (Intel Xeon).", "r²SCAN single point with electric field gradients on a coarser k-mesh as a check (10 atoms, 1,024 k-points): 62 s on 4 vCPUs (Intel Xeon).", "r²SCAN single point (10 atoms, 484 k-points): 25 s on 4 vCPUs (AMD EPYC).", "Together these used 14 vCPU-minutes."]}}